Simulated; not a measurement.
{"formula": "Y6P2TeSe3", "space_group": "C2/m", "property": "electric field gradients and quadrupole couplings", "method": {"name": "r²SCAN", "program": "dft", "known_error": "In our tests on 74 crystals, 83 quadrupole couplings of various elements lay typically 10% from the measured ones, and within 25% four times in five, though small ones can be far off."}, "notes": ["The gradients are for atoms at rest. Vzz is the tensor's principal value of largest size. A site's number counts its element's sites in the structure's order.", "Spin–orbit coupling is left out, which can move the gradients at and beside Te. In our tests it moved some heavy elements' by next to nothing, and Bi's in Bi₂Se₃ by over half."], "caution": "Some of these results are doubtful; see the notes after them.", "structure": {"cell": {"a": 17.898, "b": 4.089, "c": 8.269, "beta": 103.05}, "sites": [["Y", "4i", 0.1731, 0, 0.572], ["Y", "4i", 0.1752, 0, 0.1139], ["Y", "4i", 0.4889, 0, 0.7257], ["P", "4i", 0.3318, 0, 0.663], ["Te", "2a", 0, 0, 0], ["Se", "2c", 0, 0, 0.5], ["Se", "4i", 0.3384, 0, 0.1637]], "relaxed_in": "r²SCAN", "starting_structure": "a calculated one from the Alexandria database"}, "values": {"sites": {"Y1": {"Vzz_1e21_V_per_m2": 0.95, "asymmetry": 0.67}, "Y2": {"Vzz_1e21_V_per_m2": 1.4, "asymmetry": 0.34}, "Y3": {"Vzz_1e21_V_per_m2": -0.99, "asymmetry": 0.4}, "P": {"Vzz_1e21_V_per_m2": 0.41, "asymmetry": 0.54, "Vzz_axis": "at 76° to its shortest bond (to Y)"}, "Te": {"Vzz_1e21_V_per_m2": 2.77, "asymmetry": 0.38}, "Se1": {"Vzz_1e21_V_per_m2": 3.48, "asymmetry": 0.37}, "Se2": {"Vzz_1e21_V_per_m2": -2.15, "asymmetry": 0.73}}}, "ground_state": {"method": "r²SCAN", "program": "dft", "energy_above_hull_meV_per_atom": 27, "magnetic_order": "none"}, "notes_on_the_results": {"notes": ["By Löwdin's projections, P's p orbital along the axis of Vzz holds 1.36 electrons, and the two across it 1.35 each on average. These counts move charge from anions to cations, so they compare only between sites with like neighbours, and to about 0.03 electron. In our tests an imbalance of under 0.2 electron followed the gradient poorly.", "At Y1, Y2, Y3, Te, Se1 and Se2, a coarser mesh of k-points may change the gradient by up to a quarter, or by 0.04 × 10²¹ V/m² where it is small."]}, "run_times": {"this_property": ["r²SCAN single point with electric field gradients, 2 runs (12 atoms): 13 s (288 k-points) and 26 s (756 k-points) on 16 vCPUs (AMD EPYC).", "r²SCAN single point (12 atoms, 288 k-points): 17 s on 16 vCPUs (AMD EPYC).", "Together these used 15 vCPU-minutes."]}}